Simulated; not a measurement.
{"formula": "YNbO4", "space_group": "I4_1/a", "property": "point defect", "of": {"defect": "interstitial Y"}, "method": {"name": "r²SCAN supercell at one k-point, searched from several starting structures in PBEsol, corrected for its size, and set against HSE06's band edges", "program": "VASP 6.6.1, with our DFT code for the band edges and the permittivity, and pydefect 0.10.1 for the correction", "known_error": "This sort of defect wasn't checked systematically, but donors' levels deeper than 0.1 eV were 0.4 eV from measured ones on average, and anion vacancies' 0.6 eV; formation energies were 0.5 eV off for Schottky and Frenkel pairs, nearly all in halides, and a like calculation of neutral oxygen vacancies was 0.8 eV off."}, "notes": ["Charges from +3 to −1 were calculated, in a supercell of 60 atoms whose images lie 9.9 Å apart. There, at one mean-value k-point, away from Γ, VASP relaxed 14 defect structures with PBEsol, and then, with r²SCAN, the best at each charge that the defect held. A relaxation stops, often at its first step in the second functional, once it is predicted to gain under 4 meV more in the first or 8 meV in the second, and that gain is counted. One that runs out of steps may have up to 50 meV left. The size correction (after Kumagai and Oba) uses a static permittivity of 14 to 21 by axis.", "The remaining notes are on the crystal's structure and ground state.", "A measured crystal that otherwise matches it is reported with a distortion to a lower symmetry, which the calculated one lacks.", "In a wide-gap oxide of Ti, V, Nb, Ta, Mo or W, the gap in r²SCAN is typically 0 to 15% below the measured edge of absorption, by our tests."], "caution": "Some of these results are doubtful; see the notes after them.", "structure": {"origin_choice": 2, "cell": {"a": 5.198, "c": 10.983}, "sites": [["Y", "4a", 0, 0.25, 0.125], ["Nb", "4b", 0, 0.25, 0.625], ["O", "16f", 0.1774, 0, 0.2853]], "relaxed_in": "r²SCAN", "starting_structure": "a calculated one from the Materials Project"}, "values": {"host_band_gap_eV": 5.46, "stable_charges": [3, 2, 0, -1], "further_charges_may_be_stable": true, "transition_levels": [{"charges": "+3/+2", "above_valence_band_eV": 3.37, "below_conduction_band_eV": 2.08}, {"charges": "+2/0", "above_valence_band_eV": 4.08, "below_conduction_band_eV": 1.38}, {"charges": "0/-1", "above_valence_band_eV": 4.75, "below_conduction_band_eV": 0.71}], "formation_energy_with_fermi_level_at_valence_band_top_eV": {"+3": -5.56, "+2": -2.19, "+1": 1.98, "0": 5.97, "-1": 10.71}, "formation_energy_with_fermi_level_in_mid_gap_eV": 2.62, "growth_for_these_energies": {"favours_the_defect": "most", "chemical_potentials_from_elements_at_0_K_eV": {"Y": -3.21}, "in_equilibrium_with": ["solid Y₁₁Nb₃O₂₄ (structure by analogy)", "solid YNb₃O₆ from our own calculations"]}, "opposite_growth": {"chemical_potentials_from_elements_at_0_K_eV": {"Y": -9.0}, "in_equilibrium_with": ["O₂ gas at 1000 K and 1 bar", "solid Nb₂O₅ from the Materials Project"], "adds_to_formation_energy_eV": 5.79}, "unpaired_electrons": {"+3": 0, "+2": 1, "0": 1, "-1": 0}, "capture_of_a_carrier": {"charge_before": 2, "captures": "hole", "zero_phonon_line_eV": 3.37, "relaxation_energy_eV": 0.98, "mean_phonon_energy_meV": 66, "huang_rhys_factor": 14.8, "classical_barrier_to_nonradiative_capture_eV": 1.46, "emission_peak_if_radiative_eV": 2.39, "emission_width_at_300_K_eV": 0.65}}, "ground_state": {"method": "r²SCAN", "program": "our DFT code", "energy_above_hull_meV_per_atom": 0, "magnetic_order": "none"}, "notes_on_the_results": {"notes": ["Aligned by the mean electrostatic potential, HSE06's valence-band top lies 0.71 eV below r²SCAN's, and its conduction-band bottom 0.44 eV above r²SCAN's, whose gap is 4.31 eV with the supercell's settings. Unless it is said below, a deep level stays put while those edges move, so its depth changes by that edge's shift.", "The level (+2/0) takes more than one electron at once, but there the charge +1 lies 0.09 eV higher, so near that a negative U isn't shown.", "At a charge of +3, it has 6 O at 2.14 to 2.22 Å. At a charge of +2, with one unpaired electron and 72% of the atoms' spin on one Nb, it has 6 O at 2.19 to 2.22 Å. At a charge of 0, with one unpaired electron and 73% of the atoms' spin on one Nb, it has 8 O at 2.25 to 2.69 Å. At a charge of −1, it has 8 O at 2.27 to 2.73 Å and 1 Nb at 2.75 Å.", "From its element at 0 K, whatever else that would form, it costs 3.21 eV less.", "At a charge of +2 the defect can capture a hole from the valence-band top, which frees 3.37 eV. The atoms then move, by 2.1 amu^½ Å in mass-weighted distance, and give 0.98 eV to phonons, so the emission peaks at 2.39 eV. Of that relaxation, 0.30 eV is the correction for the cell's size, mostly for the ions' polarisation beyond it. The motion and its forces are only those within the cell. By the forces that set off that motion, the phonons' mean energy is 66 meV, and so the Huang–Rhys factor is 15. That makes the band 0.60 eV wide at half its height in the cold, and 0.65 eV at 300 K. The two states' parabolas cross 1.5 eV up, which is the classical barrier to capture without light. Any error in HSE06's gap passes into these energies. Stiff modes rule the phonons' mean energy, so the Huang–Rhys factor is a lower bound. The hole is taken from its band's edge, though by this method it first traps itself in this crystal, by 0.40 eV, which would lower the zero-phonon line by as much. In our tests in GaN, this method's emission peaks were 0.15 to 0.9 eV too low.", "O₂ is taken as no richer than at 1000 K and 1 bar, and all else is at 0 K. With the Fermi level less than 1.85 eV above the valence-band top its energy is below zero, so it would form until it had pushed the Fermi level back.", "The size correction reaches 1.7 eV, so the energy at a charge of +3 is less sure. By this method, the last electron at a charge of −1 is bound hardly more deeply, if at all, than one that traps itself in the perfect crystal, which gains 0.70 eV with its self-interaction avoided. So it may belong or pass to the host, and that charge may not be stable. Each charge's spin was chosen in PBEsol, at a k-point that splits degenerate levels, so a higher one may be the true one. Only its likeliest places were calculated, so a lower one may have been missed. Only the nearest neighbours are listed, so longer bonds may be left out. Where Y has a partly filled d shell, its levels are less sure, since r²SCAN misplaces such a shell. In such a compound of Nb, HSE06's gap may be too wide as well as too narrow, and the levels' depths err with it. The edges' error also passes into the formation energies of charged states, and of those with a shallow or localised carrier.", "Another form of this crystal is 3 meV per atom lower, so this one may be unstable to a distortion that this supercell can't hold."]}, "run_times": {"this_property": ["Our DFT code, r²SCAN single point (12 atoms, 75 k-points): 5 s on 4 vCPUs (AMD EPYC).", "Our DFT code, HSE06 single point with band energies (12 atoms, 32 k-points, bands at 3 k-points): 29 s on 16 vCPUs (AMD EPYC).", "Our DFT code, r²SCAN single point with band energies (12 atoms, 128 k-points, bands at 4 k-points): 8 s on 4 vCPUs (AMD EPYC).", "Our DFT code, r²SCAN DFPT Γ-point phonons, permittivity and Born charges with their ground state (12 atoms, 75 k-points, further k-points of its own for the field's response): 14 s on 16 vCPUs (AMD EPYC).", "pydefect, finite-size charge corrections, 18 runs: 2 to 3 s each on 4 vCPUs, summing to 39 s.", "Its runs, timed or not, include those on the perfect crystal, and any on an element, but not those behind its hull of competing phases."]}}